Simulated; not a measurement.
{"formula": "Bi2ZrS5", "space_group": "Cmcm", "property": "Bader charges", "method": {"name": "r²SCAN+rVV10, with Bader's analysis of the density", "program": "our DFT code", "known_error": "In our tests on over 100 crystals, our DFT code's and VASP's mean charges of an element differed by 0.01 e in the median, and by about 0.3 e at most, in perchlorates, where our DFT code's match a calculation with all the electrons."}, "notes": ["Sites are numbered by element in the order of the structure's list, and are given only where an element's atoms differ by 0.05 e or more.", "A Bader charge is not an oxidation state: in a salt it's usually smaller, and in an alloy it also counts how the atoms share the space.", "Our own script averages the atoms' charges, and gives any maximum of the density on a bond between two like atoms of a non-metal or metalloid to those atoms.", "The values leave out spin–orbit coupling.", "The remaining notes are on the crystal's structure and ground state.", "Without spin–orbit coupling, the gap in r²SCAN+rVV10 of a compound of Pb, Bi or Po can be far wider than the real one, as it is in PbTe and Bi₂Te₃.", "With spin–orbit coupling a gap in r²SCAN+rVV10 is usually too narrow, so it needn't be nearer the real one than the gap without."], "values": {"mean_charges_e": {"Bi": 1.45, "Zr": 2.2, "S": -1.02}, "charges_of_unlike_sites_e": {"S1": -1.11, "S2": -0.97, "S3": -1.02}, "mean_basin_volumes_Å3": {"Bi": 22.2, "Zr": 13.3, "S": 31.7}}, "structure": {"cell": {"a": 5.304, "b": 13.257, "c": 12.836}, "sites": [["Bi", "8f", 0, 0.144, 0.0605], ["Zr", "4c", 0, 0.8027, 0.25], ["S", "4c", 0, 0.2697, 0.25], ["S", "8f", 0, 0.0532, 0.6235], ["S", "8f", 0, 0.3106, 0.5859]], "relaxed_in": "r²SCAN+rVV10", "starting_structure": "a calculated one from the Alexandria database"}, "ground_state": {"method": "r²SCAN+rVV10", "program": "our DFT code", "energy_above_hull_meV_per_atom": 120, "magnetic_order": "none"}, "notes_on_the_results": {"notes": ["The basins leave out 4% of the cell, where the density is under 0.001 electrons per bohr³."]}, "run_times": {"this_property": ["Our DFT code, r²SCAN+rVV10 single point with Bader charges (16 atoms, 80 k-points): 43 s on 4 vCPUs (AMD EPYC)."]}}